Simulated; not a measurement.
{"title": "SnCl₃* → SnCl₂* + Cl*, at neighbouring atoms of two dimers in one row (Ge–SnCl₃ and Ge–Cl) on Ge(001)-2×1", "sort": "decomposition of an adsorbed fragment", "process": "epitaxy on Ge from the vapour, or its doping, pretreatment or contamination", "equation": "SnCl₃* → SnCl₂* + Cl*", "surface": "Ge(001)-2×1: rows of dimers, eight to a cell. It is clean but for the reacting site. The site is neighbouring atoms of two dimers in one row (Ge and Ge), of which the first bears SnCl₃ and the second Cl. In the equation, * marks a group on the surface.", "series": [{"series": "decomposition of an adsorbed fragment, as the reaction changes (crystal: Ge; face: (001)-2×1; cover of the other sites: none; site: neighbouring atoms of two dimers in one row; other atom's group: Cl)", "what_changes": "the reaction", "here": "SnCl₃* → SnCl₂* + Cl*, at neighbouring atoms of two dimers in one row (Ge–SnCl₃ and Ge–Cl)"}, {"series": "decomposition of an adsorbed fragment, as the site changes (reaction: SnCl₃* → SnCl₂* + Cl*; crystal: Ge; face: (001)-2×1; cover of the other sites: none; other atom's group: Cl)", "what_changes": "the site", "here": "at neighbouring atoms of two dimers in one row (Ge–SnCl₃ and Ge–Cl)"}, {"series": "decomposition of an adsorbed fragment, as the crystal changes (reaction: SnCl₃* → SnCl₂* + Cl*; face: (001)-2×1; cover of the other sites: none; site: neighbouring atoms of two dimers in one row; other atom's group: Cl)", "what_changes": "the crystal", "here": "Ge, at neighbouring atoms of two dimers in one row (Ge–SnCl₃ and Ge–Cl)"}], "method": {"slab": "The slab has 7 atomic layers, and was built at the bulk's r²SCAN+rVV10 lattice constants. Its lowest two layers are held, as is the underside's ending of H. The top's reconstruction and cover were chosen, and weren't tested against others. For this record DFT relaxed all but the 64 held atoms of the slab's 149 (SnGe₁₁₂H₃₂Cl₄), in a periodic cell of 16.00 by 16.00 Å at 90° (2.56 nm²) that is 27.5 Å high.", "dft": "Plane-wave PAW DFT in our DFT code, with a cutoff of 510 eV (around which the plane waves fade out), the single k-point (0.25, 0.25), Gaussian smearing of 0.02 eV and a dipole correction. Structures were converged on r²SCAN+rVV10's own forces, to 0.03 eV/Å unless a doubt says otherwise, by our optimiser, in which a learned potential only chooses the next point. Each energy is then a single point with a search for lower electronic states, magnetic ones included. The values in HSE06-D3(BJ), rev-vdW-DF2 and RPBE are such single points on r²SCAN+rVV10's structures, and not those methods' own minima or saddles. RPBE has no dispersion term, so can put a state that dispersion binds, as it does a large adsorbed molecule, far too high.", "search": "Paths were searched with the potential PET-MAD (PET-MAD-S 1.6, learned from r²SCAN without spin), with D3(BJ) added. From 3 choices of reacting atoms it relaxed 95 poses with the bonds half made, tried to climb from 4 of them to saddles, and drove the bonds from 26 other starts, and found 24 paths, repeats included. The choices were of these sorts: the group's Cl moves to a surface Ge atom that is bonded to its site, and its Sn atom bonds to a surface Ge atom that is bonded to its site; the group's Cl moves to a surface Ge atom that is bonded to its site, and its Sn atom bonds to a surface Ge atom that is two bonds from its site; the group's Cl moves to a surface Ge atom that is two bonds from its site, and its Sn atom bonds to a surface Ge atom that is bonded to its site. One of the lowest paths was then tried in DFT. Each saddle has a negative curvature in DFT, and was followed down on both sides. A lower path, or another reaction altogether, may exist.", "zero_point_terms": "They are harmonic, from the vibrations of 10 atoms at and around the reacting bonds, with all the others held. Each is for r²SCAN+rVV10's own states, and needn't suit a method whose value is between others.", "warnings": "The optimiser's points go through the program's interface for dynamics, which can warn of a trajectory's energy whenever the search jumps to an unrelated structure. A real change of electronic state at a given structure shows against its single point, and is then listed as a doubt."}, "known_errors": ["This sort of step missed our check against measurements. Against a barrier that we estimated from the measured lifetime of SiH₃ on Si(001) and an assumed prefactor, with zero-point terms added and the lowest of our mechanisms, r²SCAN+rVV10 was 0.34 eV too low (36% of its size). On the same structures the error was 0.34 eV (37%) in HSE06-D3(BJ), 0.53 eV (56%) in rev-vdW-DF2, 0.40 eV (43%) in RPBE.", "In 94 random steps of this kind, a second search with two to four times the tries found a path more than 0.1 eV lower, or one with no barrier, in 6, where barriers averaged 1.0 eV. Six slower ones hadn't ended, and neither search can find a mechanism that wasn't among its routes.", "On our structures, mostly of non-metals, VASP's single points repeated 133 of r²SCAN+rVV10's barriers to 0.008 eV on average (1% of their mean size), and 159 reaction energies to 0.012 eV (1%). A finer k-mesh moved such values by under 0.01 eV on average (under 1%), and by 0.17 eV at most.", "Energies are electronic ones, extrapolated to no smearing, with no zero-point, thermal or entropy terms and no spin–orbit coupling. They hold for this slab and coverage, and the slab's size wasn't varied for this case."], "doubts": ["Some of these results are doubtful; see the notes after them."], "reacting_bonds": {"site_and_mechanism": "the group's Cl moves to a surface Ge atom that is bonded to its site, and its Sn atom bonds to a surface Ge atom that is bonded to its site", "bonds_to_form": ["Cl148–Ge12", "Sn146–Ge12"], "bonds_to_break": ["Sn146–Cl148"], "bonds_free_to_break_or_stay": ["Ge11–Ge12"]}, "outcome": "One saddle was found on the path. After that the atoms had to be dragged into the product's bonding, and fell out of it when they were let go, so the path's end is no minimum.", "values": [{"quantity": "barrier, for a part of the step"}], "notes": ["The path was built on another form of the surface, to which the potential relaxed it. In DFT that lies 0.26 eV below the prepared one, whose place it takes as the reference.", "Where two minima follow each other on the path, the saddle between them wasn't located. They can differ in conformation or in bonding.", "No rate is given, since the barrier or the vibrations that were calculated don't support one."], "states": {"about": "All of these are r²SCAN+rVV10's, unless a key names another method. An atom's number is its place in the cell, and a bonded neighbour is any atom within about 1.3 times the sum of the covalent radii, which at a saddle can be a mere contact. Energies count from the surface before the step, with any arriving gas far away. An imaginary wavenumber is from DFT's curvature along a direction that the optimiser's model gave, so its size is a lower limit. Bader's charges are left out where their basins were doubtful, and on a slab with covalent bonds between like atoms, where their signs can mislead. Löwdin's are on another scale, and are too positive by the electrons that their orbitals miss, as their mean shows. A slab's gap and edges are those of the whole thin slab at its k-points, surface states and underside included, so they aren't the material's own. Those points omit Γ, so they can overstate even the slab's gap, and serve only to compare states. The dipole is the whole cell's, and is positive where its positive end is on top.", "in_order": [{"state": "the surface before the step", "is": "a minimum", "energy_eV": 0.0, "lengths_Å": {"Cl148–Ge12": 6.05, "Sn146–Ge12": 5.24, "Sn146–Cl148": 2.37, "Ge11–Ge12": 2.54}, "bonded_neighbours_Å": {"Ge11": "Ge23 2.49, Ge27 2.50, Ge12 2.54, Sn146 2.93", "Ge12": "Ge28 2.44, Ge24 2.45, Ge11 2.54", "Sn146": "Cl148 2.37, Cl149 2.85, Cl147 2.94, Ge11 2.93", "Cl148": "Sn146 2.37"}, "loewdin_charges_e": {"Ge11": -0.1, "Ge12": 0.22, "Sn146": 0.64, "Cl148": -0.32, "mean of all atoms": 0.03}, "gap_eV": {"r²SCAN+rVV10": 0.37, "HSE06-D3(BJ)": 0.62}, "band_edges_from_the_vacuum_eV": {"r²SCAN+rVV10": {"highest_filled": -5.67, "lowest_empty": -5.31}, "HSE06-D3(BJ)": {"highest_filled": -5.79, "lowest_empty": -5.17}}, "dipole_e_Å": -0.91}, {"state": "the path's start", "is": "a minimum", "energy_eV": 0.0, "lengths_Å": {"Cl148–Ge12": 6.14, "Sn146–Ge12": 5.27, "Sn146–Cl148": 2.37, "Ge11–Ge12": 2.54}}, {"state": "the saddle", "is": "a saddle", "energy_eV": 0.08, "lengths_Å": {"Cl148–Ge12": 5.31, "Sn146–Ge12": 4.99, "Sn146–Cl148": 2.38, "Ge11–Ge12": 2.52}, "angles_deg": {"Sn146–Cl148–Ge12": 69, "Ge11–Ge12–Cl148": 45, "Cl148–Sn146–Ge12": 84, "Ge11–Ge12–Sn146": 22}, "imaginary_wavenumber_per_cm": 24, "bonded_neighbours_Å": {"Ge11": "Ge23 2.48, Ge27 2.49, Ge12 2.52, Sn146 2.83", "Ge12": "Ge24 2.44, Ge28 2.44, Ge11 2.52", "Sn146": "Cl148 2.38, Cl147 2.85, Ge11 2.83", "Cl148": "Sn146 2.38"}, "loewdin_charges_e": {"Ge11": -0.1, "Ge12": 0.22, "Sn146": 0.63, "Cl148": -0.34, "mean of all atoms": 0.03}, "gap_eV": {"r²SCAN+rVV10": 0.33, "HSE06-D3(BJ)": 0.58}, "dipole_e_Å": -0.89}, {"state": "intermediate 1", "is": "a minimum", "energy_eV": -0.47, "lengths_Å": {"Cl148–Ge12": 2.43, "Sn146–Ge12": 3.83, "Sn146–Cl148": 2.68, "Ge11–Ge12": 2.5}, "bonded_neighbours_Å": {"Ge11": "Ge23 2.43, Ge27 2.44, Ge12 2.50, Sn146 2.70", "Ge12": "Cl148 2.43, Ge24 2.46, Ge28 2.48, Ge11 2.50", "Sn146": "Cl147 2.65, Cl148 2.68, Ge11 2.70", "Cl148": "Ge12 2.43, Sn146 2.68"}, "loewdin_charges_e": {"Ge11": -0.09, "Ge12": 0.25, "Sn146": 0.58, "Cl148": -0.22, "mean of all atoms": 0.03}, "gap_eV": {"r²SCAN+rVV10": 0.29, "HSE06-D3(BJ)": 0.53}, "dipole_e_Å": -0.38, "other_bonds_since_the_reactants": "Sn146–Cl149 parted"}, {"state": "the path's end", "is": "no minimum, but the point to which the atoms were dragged", "energy_eV": 0.11, "lengths_Å": {"Cl148–Ge12": 2.26, "Sn146–Ge12": 3.05, "Sn146–Cl148": 3.35, "Ge11–Ge12": 2.65}, "other_bonds_since_the_reactants": "Ge8–Sn146 formed, and Sn146–Cl149 parted"}]}, "structures": {"about": "Positions in Å of the reacting groups and the atoms that hold them, with the vacuum along +z. The slab is periodic in its plane, so two bonded atoms may be printed a cell apart. The minima and saddles are r²SCAN+rVV10's.", "the path's start": "Ge11 8.58 7.94 15.59; Ge12 11.03 7.98 14.94; Ge23 8.12 6.07 14.00; Ge24 11.92 5.85 14.11; Ge27 8.06 9.90 14.12; Ge28 11.90 10.12 14.13; Sn146 6.42 6.56 17.04; Cl147 7.95 4.08 17.25; Cl148 6.88 6.93 19.34; Cl149 4.13 8.24 17.30", "the saddle": "Ge11 8.65 7.94 15.50; Ge12 11.09 7.97 14.91; Ge23 8.11 6.05 13.99; Ge24 11.94 5.84 14.09; Ge27 8.06 9.92 14.10; Ge28 11.91 10.12 14.12; Sn146 6.99 6.85 17.52; Cl147 7.99 4.20 17.27; Cl148 8.35 7.35 19.42; Cl149 4.01 8.26 17.34"}, "notes_on_the_results": {"doubts": ["As relaxed, the surface differs from the surface as it was built and described: it has gained 2 Ge–Cl bonds.", "At the saddle none of the step's own bonds is clearly forming or breaking: each is either well beyond a bond's length or little changed by the unstable mode, in which Cl148 moves most. So it's either a very loose saddle or that of another motion on the way, such as a group's turning. Values that rest on it are this path's, and a better path may lie lower."]}, "run_times": ["relaxations with the learned potential PET-MAD and D3(BJ) (149 atoms): 46 s on 8 vCPUs (AMD EPYC).", "r²SCAN+rVV10 relaxation in our DFT code, with the learned potential PET-MAD choosing the steps, 6 runs (149 to 153 atoms): 111 to 1,398 s each on 16 vCPUs (AMD EPYC, Intel Xeon).", "r²SCAN+rVV10 single point in our DFT code, with a search for lower electronic states, 9 runs (149 atoms): 382 to 2,470 s each on 16 vCPUs (AMD EPYC, Intel Xeon).", "search for the step's paths with the learned potential PET-MAD and D3(BJ) (149 atoms): 4,074 s on 16 vCPUs (AMD EPYC).", "r²SCAN+rVV10 search for saddles and their ends in our DFT code, with the learned potential PET-MAD choosing the steps (149 atoms): 21,030 s on 16 vCPUs (AMD EPYC).", "rev-vdW-DF2 single point in our DFT code, with a search for lower electronic states (149 atoms): 282 s on 16 vCPUs (AMD EPYC).", "RPBE single point in our DFT code, with a search for lower electronic states (149 atoms): 393 s on 16 vCPUs (Intel Xeon).", "HSE06-D3(BJ) single point in our DFT code, with a search for lower electronic states (149 atoms): 45 s on one H200.", "rev-vdW-DF2 single points on 2 structures in our DFT code, with a search for lower electronic states (149 atoms): 607 s on 16 vCPUs (AMD EPYC).", "RPBE single points on 2 structures in our DFT code, with a search for lower electronic states (149 atoms): 443 s on 16 vCPUs (Intel Xeon).", "HSE06-D3(BJ) single points on 2 structures in our DFT code, with a search for lower electronic states (149 atoms): 80 s on one H200.", "r²SCAN+rVV10 force constants by finite differences in our DFT code, 3 runs (149 atoms): 2,402 to 2,575 s each on 16 vCPUs (AMD EPYC, Intel Xeon).", "search for the lowest product with the learned potential PET-MAD and D3(BJ) (149 atoms): 385 s on 16 vCPUs (Intel Xeon)."]}